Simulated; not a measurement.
{"series": "Capture at the (0/-1) level of defects on a site of Si in 3C-SiC", "what_changes": "the atom that is put in", "about": "These values are gathered from the members' own records, and the series may have further members that aren't given here. A pair of members is compared in the methods that have both. The methods disagree on it if two put it in opposite orders, each by more than any stated margin, and it's otherwise too close to tell if one is within that margin. Signs are counted likewise. A percentage is null where the mean size is within the margin. Agreement between methods doesn't show that they're right.", "quantities": [{"quantity": "the level above the valence band, in eV", "methods_and_checks": ["DFT, in supercells of 120 to 224 sites, with the screened hybrid HSE06, r²SCAN with 1/ε∞ of exact exchange (DD-r²SCAN), the middle-range hybrid HISS and plain r²SCAN. Each has its own band edges and its own curves, along the line between the two charges' minima. A small v is a vacancy. HSE06's levels passed their lab check, missing 55 measured ones, mostly in Si, Ge and GaN, by 0.13 eV on average (10% of the gap), while HISS's and r²SCAN's failed it. HSE06's differences within a host missed by 0.14 eV, nearly their own mean size, its only three in oxides were about 0.4 eV too shallow, and no gate oxide or silicon nitride was checked."], "members": [{"member": "Be_Si", "note": "Its own record has further notes.", "DD-r²SCAN": 0.59}, {"member": "B_Si", "HSE06": 0.4, "DD-r²SCAN": 0.62, "HISS": 0.78}, {"member": "Mg_Si", "HSE06": 0.79, "DD-r²SCAN": 0.96, "HISS": 1.04}, {"member": "Al_Si", "HSE06": 0.19, "HISS": 0.34}, {"member": "Sc_Si", "DD-r²SCAN": 0.73, "HISS": 0.81, "r²SCAN": 0.29}, {"member": "V_Si", "note": "It's outside the gap in r²SCAN.", "HSE06": 2.07, "DD-r²SCAN": 2.15, "r²SCAN": 1.84}, {"member": "Mn_Si", "note": "Its own record has further notes.", "HSE06": 1.61, "DD-r²SCAN": 1.76, "HISS": 1.73, "r²SCAN": 1.5}, {"member": "Fe_Si", "DD-r²SCAN": 1.12, "HISS": 1.09}, {"member": "Ni_Si", "HSE06": 0.93, "DD-r²SCAN": 1.06}, {"member": "Cu_Si", "note": "Its own record has further notes.", "HSE06": 1.36, "DD-r²SCAN": 1.52, "HISS": 1.64}, {"member": "Zn_Si", "note": "Its own record has further notes.", "HSE06": 0.8, "DD-r²SCAN": 0.95, "HISS": 1.01}, {"member": "Ga_Si", "HSE06": 0.29, "DD-r²SCAN": 0.43}, {"member": "Rh_Si", "note": "Its own record has further notes. It's outside the gap in r²SCAN.", "HSE06": 2.17, "HISS": 2.42, "r²SCAN": 1.82}, {"member": "Ag_Si", "note": "Its own record has further notes.", "DD-r²SCAN": 1.78, "HISS": 1.91}, {"member": "Pt_Si", "note": "Its own record has further notes.", "HSE06": 1.74, "DD-r²SCAN": 1.84}, {"member": "Au_Si", "note": "Its own record has further notes.", "HSE06": 1.65, "DD-r²SCAN": 1.84, "HISS": 1.95, "r²SCAN": 1.34}]}, {"quantity": "the mean of the two charges' relaxation energies, in eV", "methods_and_checks": ["DFT, in supercells of 120 to 224 sites, with the screened hybrid HSE06, r²SCAN with 1/ε∞ of exact exchange (DD-r²SCAN), the middle-range hybrid HISS and plain r²SCAN. Each has its own band edges and its own curves, along the line between the two charges' minima. A small v is a vacancy. These missed their lab check: 20 in HSE06, mostly in GaN, were too large by 0.17 eV on average (53% of their mean), as an offset and not a factor, though changes within a host were good to 28%."], "members": [{"member": "Be_Si", "note": "Its own record has further notes. HSE06's, DD-r²SCAN's and r²SCAN's rest on an extended curve.", "HSE06": 0.41, "HISS": 0.65}, {"member": "B_Si", "note": "HSE06's, DD-r²SCAN's, HISS's and r²SCAN's rest on an extended curve.", "DD-r²SCAN": 0.99, "HISS": 1.21}, {"member": "Mg_Si", "HSE06": 0.34, "DD-r²SCAN": 0.35, "r²SCAN": 0.2}, {"member": "Al_Si", "note": "HSE06's, DD-r²SCAN's and HISS's rest on an extended curve.", "HISS": 0.49}, {"member": "Sc_Si", "note": "r²SCAN's rests on an extended curve.", "HSE06": 0.45}, {"member": "V_Si", "HISS": 0.42, "r²SCAN": 0.29}, {"member": "Mn_Si", "note": "Its own record has further notes.", "HSE06": 0.35, "DD-r²SCAN": 0.34, "HISS": 0.34}, {"member": "Fe_Si", "DD-r²SCAN": 0.29}, {"member": "Ni_Si", "HSE06": 0.27, "DD-r²SCAN": 0.27, "HISS": 0.29}, {"member": "Cu_Si", "note": "Its own record has further notes.", "DD-r²SCAN": 0.27, "HISS": 0.3, "r²SCAN": 0.24}, {"member": "Zn_Si", "note": "Its own record has further notes. r²SCAN's rests on an extended curve.", "HSE06": 0.31, "HISS": 0.42}, {"member": "Ga_Si", "note": "HSE06's, DD-r²SCAN's and HISS's rest on an extended curve.", "HSE06": 0.29}, {"member": "Rh_Si", "note": "Its own record has further notes.", "HSE06": 0.29, "DD-r²SCAN": 0.29, "HISS": 0.34}, {"member": "Ag_Si", "note": "Its own record has further notes."}, {"member": "Pt_Si", "note": "Its own record has further notes.", "HSE06": 0.29, "DD-r²SCAN": 0.29}, {"member": "Au_Si", "note": "Its own record has further notes.", "HISS": 0.27}]}, {"quantity": "the classical barrier to capturing an electron, in eV, where the level is in the gap and the curves give one under 2.5", "methods_and_checks": ["DFT, in supercells of 120 to 224 sites, with the screened hybrid HSE06, r²SCAN with 1/ε∞ of exact exchange (DD-r²SCAN), the middle-range hybrid HISS and plain r²SCAN. Each has its own band edges and its own curves, along the line between the two charges' minima. A small v is a vacancy. These missed their lab check: half of 16 in HSE06 were 0.12 to 2.3 eV where the measured activation energy is under 0.09, so a high one doesn't show that the real capture is slow."], "members": [{"member": "Be_Si", "note": "Its own record has further notes. HSE06's is 0.7 to over 2.5, by where the extension begins. HISS's rests on an extended curve. In HSE06 the range of the electron's barrier includes an extension from a point at which two orbitals seem to mix, which tends to be too high."}, {"member": "B_Si"}, {"member": "Mg_Si", "note": "HSE06's and HISS's rest on an extended curve."}, {"member": "Al_Si"}, {"member": "Sc_Si"}, {"member": "V_Si", "HSE06": 0.03, "DD-r²SCAN": 0.01, "HISS": 0.03}, {"member": "Mn_Si", "note": "Its own record has further notes. DD-r²SCAN's and HISS's rest on an extended curve.", "HSE06": 0.04, "r²SCAN": 0.01}, {"member": "Fe_Si"}, {"member": "Ni_Si", "HSE06": 0.86, "DD-r²SCAN": 1.34, "HISS": 1.65, "r²SCAN": 0.3}, {"member": "Cu_Si", "note": "Its own record has further notes. HSE06's, DD-r²SCAN's, HISS's and r²SCAN's rest on an extended curve."}, {"member": "Zn_Si", "note": "Its own record has further notes. HSE06's is 0.9 to 1.8, by where the extension begins. DD-r²SCAN's, HISS's and r²SCAN's rest on an extended curve. In HSE06 the range of the electron's barrier includes an extension from a point at which two orbitals seem to mix, which tends to be too high."}, {"member": "Ga_Si"}, {"member": "Rh_Si", "note": "Its own record has further notes.", "HSE06": 0.05, "DD-r²SCAN": 0.0, "HISS": 0.0}, {"member": "Ag_Si", "note": "Its own record has further notes. HSE06's, DD-r²SCAN's, HISS's and r²SCAN's rest on an extended curve.", "r²SCAN": 0.05}, {"member": "Pt_Si", "note": "Its own record has further notes.", "HSE06": 0.03, "r²SCAN": 0.0}, {"member": "Au_Si", "note": "Its own record has further notes. HSE06's, DD-r²SCAN's, HISS's and r²SCAN's rest on an extended curve.", "r²SCAN": 0.03}]}, {"quantity": "the classical barrier to capturing a hole, in eV, where the level is in the gap and the curves give one under 2.5", "methods_and_checks": ["DFT, in supercells of 120 to 224 sites, with the screened hybrid HSE06, r²SCAN with 1/ε∞ of exact exchange (DD-r²SCAN), the middle-range hybrid HISS and plain r²SCAN. Each has its own band edges and its own curves, along the line between the two charges' minima. A small v is a vacancy. These missed their lab check: half of 16 in HSE06 were 0.12 to 2.3 eV where the measured activation energy is under 0.09, so a high one doesn't show that the real capture is slow."], "members": [{"member": "Be_Si", "note": "Its own record has further notes. HSE06's, DD-r²SCAN's, HISS's and r²SCAN's rest on an extended curve.", "HSE06": 0.01, "DD-r²SCAN": 0.05, "HISS": 0.02, "r²SCAN": 0.0}, {"member": "B_Si", "note": "HSE06's, DD-r²SCAN's, HISS's and r²SCAN's rest on an extended curve.", "HSE06": 0.04, "DD-r²SCAN": 0.01, "HISS": 0.03}, {"member": "Mg_Si", "note": "HSE06's, DD-r²SCAN's, HISS's and r²SCAN's rest on an extended curve."}, {"member": "Al_Si", "note": "HSE06's, DD-r²SCAN's and HISS's rest on an extended curve.", "HSE06": 0.0, "DD-r²SCAN": 0.01, "HISS": 0.0}, {"member": "Sc_Si", "note": "HSE06's, DD-r²SCAN's, HISS's and r²SCAN's rest on an extended curve.", "HSE06": 0.02, "DD-r²SCAN": 0.07, "HISS": 0.05, "r²SCAN": 0.0}, {"member": "V_Si", "note": "HSE06's and HISS's rest on an extended curve."}, {"member": "Mn_Si", "note": "Its own record has further notes. HSE06's, DD-r²SCAN's, HISS's and r²SCAN's rest on an extended curve."}, {"member": "Fe_Si", "note": "HSE06's, DD-r²SCAN's, HISS's and r²SCAN's rest on an extended curve."}, {"member": "Ni_Si", "note": "HSE06's, DD-r²SCAN's, HISS's and r²SCAN's rest on an extended curve.", "HISS": 0.64}, {"member": "Cu_Si", "note": "Its own record has further notes. HSE06's and DD-r²SCAN's rest on an extended curve."}, {"member": "Zn_Si", "note": "Its own record has further notes. HSE06's, DD-r²SCAN's, HISS's and r²SCAN's rest on an extended curve."}, {"member": "Ga_Si", "note": "HSE06's, DD-r²SCAN's and HISS's rest on an extended curve.", "HSE06": 0.0, "DD-r²SCAN": 0.04, "HISS": 0.01}, {"member": "Rh_Si", "note": "Its own record has further notes. HSE06's is over 2.5."}, {"member": "Ag_Si", "note": "Its own record has further notes. r²SCAN's rests on an extended curve."}, {"member": "Pt_Si", "note": "Its own record has further notes. HSE06's, DD-r²SCAN's, HISS's and r²SCAN's rest on an extended curve."}, {"member": "Au_Si", "note": "Its own record has further notes. DD-r²SCAN's and r²SCAN's rest on an extended curve."}]}]}